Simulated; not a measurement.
{"formula": "Ac2Mn2S5", "space_group": "C2/m", "property": "relaxed structure and formation energy", "method": {"name": "r²SCAN", "program": "dft", "known_error": "On compounds other than oxides and halides in our tests, it missed measured formation enthalpies by 0.06 eV per atom and volumes by 1.6% on average."}, "notes": ["A learned potential took the relaxation's first steps, and DFT finished it. No distortion of lower symmetry was looked for, except any that an order of spins or orbitals brings, so the crystal may be unstable against one.", "The values with spin–orbit coupling rest on a further run, with no atom moved and the spins started along c. All the others leave it out.", "The hull is built from a list of measured and predicted phases of these elements, in the same method. Most of those were relaxed by a learned potential and then loosely by DFT, which in a few left the potential's cell as it was.", "In our tests the cohesive energies of 22 transition metals missed by 0.4 eV per atom on average, and a compound carries its elements' errors in proportion.", "A label such as S1 counts that element's sites, in the structure's order.", "Our list of phases has no other structure of this formula, so none was compared.", "Actinium has no stable isotope, so this crystal is radioactive.", "Its gap is called direct or indirect in the zone of the magnetic cell, which is twice as large as the crystal's primitive cell and folds its bands.", "r²SCAN can choose the wrong magnetic order, or give one to a crystal that really has none."], "caution": "Some of these results are doubtful; see the notes after them.", "structure": {"cell": {"a": 13.329, "b": 4.158, "c": 8.066, "beta": 109.44}, "sites": [["Mn", "4i", 0.0591, 0, 0.7121], ["Ac", "4i", 0.3311, 0, 0.7927], ["S", "2a", 0, 0, 0], ["S", "4i", 0.127, 0, 0.4499], ["S", "4i", 0.3372, 0, 0.1778]], "relaxed_in": "r²SCAN", "before_relaxation": {"source": "a calculated one from the Alexandria database", "space_group": "C2/m", "cell": {"a": 13.331, "b": 4.174, "c": 8.064, "beta": 109.5}, "sites": [["Mn", "4i", 0.0597, 0, 0.7207], ["Ac", "4i", 0.3301, 0, 0.7902], ["S", "2a", 0, 0, 0], ["S", "4i", 0.1261, 0, 0.4497], ["S", "4i", 0.3354, 0, 0.1759]]}}, "values": {"formation_energy_eV_per_atom": -1.898, "energy_above_hull_meV_per_atom": 9, "cohesive_energy_eV_per_atom": 5.04, "band_gap_eV": 1.25, "gap_is_direct": false, "least_direct_gap_eV": 1.52, "density_g_per_cm3": 5.71, "volume_Å3_per_atom": 23.42, "magnetic_order": "antiferromagnetic", "kind_of_order_is_decided_in_this_method": true, "net_moment_μB_per_formula_unit": 0.0, "formation_energy_with_spin_orbit_eV_per_atom": -1.894, "band_gap_with_spin_orbit_eV": 1.26, "dimensions_of_bonding": 3, "is_polar": false, "nearest_neighbours_Å": {"Mn–S": 2.39, "Ac–S": 3.03}, "neighbours": {"Mn": "5 S at 2.39 to 2.69 Å, 1 Mn at 3.26 Å and 1 Ac at 3.46 Å [MnS₅ trigonal bipyramid]", "Ac": "8 S at 3.03 to 3.17 Å and 1 Mn at 3.46 Å", "S1": "2 Mn at 2.69 Å (180° apart) and 4 Ac at 3.11 Å", "S2": "2 Mn at 2.39 and 2.56 Å (82° apart) and 3 Ac (2 at 3.03 and 1 at 3.17 Å)", "S3": "2 Mn at 2.49 Å (113° apart) and 3 Ac (1 at 3.08 and 2 at 3.13 Å)"}, "lowest_mixture_of_other_formulas": [{"formula": "Ac2S3", "space_group": "Pnma", "share_of_atoms": 0.556, "formation_energy_eV_per_atom": -2.536, "structure_is_by_analogy": true}, {"formula": "MnS", "space_group": "F-43m", "share_of_atoms": 0.444, "formation_energy_eV_per_atom": -1.12, "structure_is_from": "the Materials Project"}], "energy_above_that_mixture_meV_per_atom": 9}, "notes_on_the_results": {"notes": ["Through its 5 S, Mn shares a face with 1 Ac, edges with 1 Mn and 4 Ac, and corners with 3 Mn (Mn–S–Mn 113 to 180°) and 5 Ac. Through its 8 S, Ac shares faces with 1 Mn and 2 Ac, edges with 4 Mn and 5 Ac, and corners with 5 Mn and 2 Ac.", "The formation energy is relative to antiferromagnetic δ-Mn (lower in r²SCAN than its usual form), fcc Ac and orthorhombic S₈.", "The MnS in the mixture lies 45 meV per atom below its usual form, which is in space group Fm-3m (COD 9008675).", "Without a U, the gap in r²SCAN of a compound with moments on an open d shell can be several times too narrow."]}, "run_times": {"relaxation_and_ground_state": ["The learned potential PET-OMat, first guess at the structure, which DFT may not use (9 atoms): 5 s on 4 vCPUs (AMD EPYC).", "r²SCAN single point, 8 runs (spin-polarised): from 23 s (9 atoms, 60 k-points) to 40 s (18 atoms, 30 k-points, light settings) on 4 vCPUs (Intel Xeon), summing to 4.2 min.", "r²SCAN single point, 11 runs (spin-polarised): from 6 s (18 atoms, 30 k-points, light settings) to 59 s (18 atoms, 96 k-points) on 16 vCPUs, summing to 3.1 min.", "r²SCAN relaxation, 2 runs (spin-polarised): 87 s (9 atoms, 108 k-points, 9 steps) and 98 s (18 atoms, 24 k-points, 8 steps) on 16 vCPUs (Intel Xeon).", "r²SCAN single point with band energies, 5 runs (18 atoms, spin-polarised): from 16 s (18 k-points, bands at 15 k-points) to 54 s (96 k-points, bands at 23 k-points) on 16 vCPUs, summing to 2.5 min.", "r²SCAN+SOC single point with band energies (18 atoms, 18 k-points, bands at 15 k-points): 3.3 min on 16 vCPUs (Intel Xeon).", "Together these used 3.5 vCPU-hours."]}}